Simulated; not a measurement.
{"formula": "LiAcMn2H8", "space_group": "R-3", "property": "refractive index and optical absorption", "method": {"name": "r²SCAN by independent particles, moved to HSE06's gap, without excitons, local fields, phonons or spin–orbit coupling", "program": "dft", "known_error": "We have no test on magnets, and in our tests on 54 other crystals with direct gaps over 1.2 eV, it missed the refractive index measured below the gap by 3% on average."}, "notes": ["In a magnet one shift for all transitions is crude, and those within an ion's own shell, which colour many such crystals, are missing.", "The onsets share the error of HSE06's gap. In our tests on 44 magnetic insulators of 3d metals, HSE06 missed the measured gap, mostly an edge of absorption, by 0.7 eV on average, and was usually too wide.", "The remaining notes are on the crystal's structure and ground state.", "r²SCAN can choose the wrong magnetic order, or give one to a crystal that really has none."], "caution": "The crystal's structure or ground state is in some doubt; see the notes after the results.", "structure": {"cell": {"a": 4.757, "c": 17.883}, "sites": [["Li", "3a", 0, 0, 0], ["Ac", "3b", 0, 0, 0.5], ["Mn", "6c", 0, 0, 0.3022], ["H", "6c", 0, 0, 0.1938], ["H", "18f", -0.0221, 0.2696, 0.3822]], "relaxed_in": "r²SCAN", "starting_structure": "a calculated one from the Alexandria database"}, "values": {"refractive_index_at_long_wavelengths": 2.49, "electronic_permittivity": 6.22, "refractive_index_at_589_nm": 2.8, "birefringence_at_long_wavelengths": 0.038, "birefringence_at_589_nm": 0.006, "abbe_number": null, "onset_of_direct_absorption_at_1_per_μm_eV": 2.34, "onset_above_band_gap_eV": 0.02, "onset_of_direct_absorption_at_10_per_μm_eV": 2.83, "direct_absorption_at_589_nm_per_μm": 0, "efficiency_of_an_ideal_solar_cell_0.5_μm_thick_by_direct_absorption_percent": 15.3}, "ground_state": {"method": "r²SCAN", "program": "dft", "energy_above_hull_meV_per_atom": 43, "magnetic_order": "antiferromagnetic"}, "notes_on_the_results": {"notes": ["Every transition is moved up by 1.03 eV, which makes the least direct gap 2.34 eV, as in HSE06. That is also its band gap, to within 0.02 eV.", "The transition across r²SCAN's least direct gap is weak: its Kane energy 2|p|²/m is 0.85 eV, as a mean over polarisations (1.2 across c and 0.22 along c). Several states lie at each end, and the Kane energy is summed over those at one end. The first transition at that point whose mean Kane energy is 1 eV or more lies 1.14 eV higher.", "The polarisations' onsets lie close together: their spread, from where one reaches 1 per μm to where all do, is 0.06 eV.", "Up to 9 eV, the mean ε₂, smoothed by 0.1 eV, has peaks of 7.0 at 3.7 eV and 5.6 at 7.3 eV.", "The mean index rises by 0.3009 from 656 to 486 nm, for an Abbe number of 6.0, which doesn't count, since the crystal absorbs at or near those wavelengths.", "Sunlight (AM1.5G) offers 8.6 mA/cm² above the band gap of 2.32 eV, of which a film 500 nm thick on a mirror, with no reflection at its front, absorbs 8.2. With only the radiative loss of a perfect absorber with that gap, a film's efficiency would be 15.3%.", "The remaining notes are on the crystal's structure and ground state.", "Without a U, the gap in r²SCAN of a compound with moments on an open d shell can be several times too narrow."]}, "run_times": {"this_property": ["HSE06 single point with band energies (24 atoms, 49 k-points, bands at 3 k-points, spin-polarised): 24 s on 32 vCPUs (AMD EPYC).", "r²SCAN single point with independent-particle optics, 2 runs (24 atoms, 200 k-points, spin-polarised): 27 s (1 k-point for the optics, 74 empty bands) and 7.2 min (102 empty bands, k·p interpolation between the k-points) on 16 vCPUs (Intel Xeon).", "Together these used 2.3 vCPU-hours."]}}